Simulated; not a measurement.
{"formula": "TlBiSnCl6", "space_group": "P4_2nm", "property": "orbital make-up of the electronic states", "method": {"name": "r²SCAN+rVV10, with Löwdin's projections of the states", "program": "our DFT code", "known_error": "In our tests on 61 crystals, our DFT code and VASP agreed within 0.05 eV on a centre and 1 point on a share nine times in ten, but another choice of orbitals often changes a share by 10 to 60% of itself, and typically moves a centre by 0.1 eV, or by 0.3 for an early metal's d and 0.7 for a metal's p."}, "notes": ["Our DFT code projects the states on free atoms' orbitals, made orthogonal by Löwdin's method, and our own script averages over energy, so counts and shares are approximate.", "A shell's centre is the mean energy of the middle 80% of its filled states, over all its element's atoms, and its marks are the means around their 10% and 90% points. Its count includes its share of the bonds, so a formally empty shell has one too.", "Energies are from the valence-band top, and states are counted down to −17 eV. A shell may have gaps between its marks, so its centre is a mean and needn't be a level. Weight in a distant band can pull a mark far out, and the centre too.", "The shares of the highest filled and the lowest empty state are means over any states that are degenerate with them. Those within 0.3 eV can differ, since a flatter band nearby can outweigh that state.", "The rest of the states lies in shells that aren't named, such as most elements' outer s, or in no orbital, as between the atoms.", "These states are calculated without spin–orbit coupling, which would split Bi 6p, Sn 5p and Tl 6p.", "The remaining notes are on the crystal's structure and ground state.", "Without spin–orbit coupling, the gap in r²SCAN+rVV10 of a compound of Pb, Bi or Po can be far wider than the real one, as it is in PbTe and Bi₂Te₃.", "With spin–orbit coupling a gap in r²SCAN+rVV10 is usually too narrow, so it needn't be nearer the real one than the gap without."], "values": {"filled_shells": {"Tl 6s": {"electrons_per_atom": 2.0, "centre_eV": -3.52, "lower_mark_eV": -5.2, "upper_mark_eV": -0.9}, "Tl 6p": {"electrons_per_atom": 0.7, "centre_eV": null, "lower_mark_eV": null, "upper_mark_eV": -2.2}, "Bi 6s": {"electrons_per_atom": 2.0, "centre_eV": -9.94, "lower_mark_eV": -13.8, "upper_mark_eV": -2.8}, "Bi 6p": {"electrons_per_atom": 1.8, "centre_eV": null, "lower_mark_eV": null, "upper_mark_eV": -3.0}, "Sn 5s": {"electrons_per_atom": 1.9, "centre_eV": -4.82, "lower_mark_eV": -7.7, "upper_mark_eV": -0.5}, "Sn 5p": {"electrons_per_atom": 1.3, "centre_eV": null, "lower_mark_eV": null, "upper_mark_eV": -2.7}, "Cl 3p": {"electrons_per_atom": 5.4, "centre_eV": -2.72, "lower_mark_eV": -4.6, "upper_mark_eV": -1.5}}, "shares_within_0.3_eV_of_the_valence_band_top_percent": {"Cl 3p": 61, "Sn 5s": 26, "Tl 6s": 5, "Bi 6s": 4, "Bi 6p": 1, "the rest": 2}, "shares_within_0.3_eV_of_the_conduction_band_bottom_percent": {"Bi 6p": 40, "Sn 5p": 27, "Cl 3p": 11, "Tl 6p": 8, "the rest": 13}, "shares_of_the_highest_filled_state_percent": {"Cl 3p": 63, "Sn 5s": 25, "Bi 6s": 5, "Tl 6s": 5, "Bi 6p": 1, "the rest": 1}, "shares_of_the_lowest_empty_state_percent": {"Bi 6p": 38, "Sn 5p": 28, "Tl 6p": 11, "Cl 3p": 10, "Sn 5s": 1, "the rest": 12}}, "structure": {"cell": {"a": 6.853, "c": 12.695}, "sites": [["Tl", "2a", 0, 0, 0], ["Bi", "2a", 0, 0, 0.3338], ["Sn", "2a", 0, 0, 0.6713], ["Cl", "4c", 0.1801, 0.1801, 0.501], ["Cl", "4c", 0.2089, 0.2089, 0.1903], ["Cl", "4c", 0.2222, 0.2222, 0.8216]], "relaxed_in": "r²SCAN+rVV10", "starting_structure": "a calculated one from the Alexandria database"}, "ground_state": {"method": "r²SCAN+rVV10", "program": "our DFT code", "energy_above_hull_meV_per_atom": 78, "magnetic_order": "none"}, "notes_on_the_results": {"notes": ["Part of Tl 6p lies far down, among the s bands, which pull its lower mark down to −15.3 eV, and can pull its centre too, which comes out at −5.77 eV, so neither is given as a value.", "Part of Bi 6p lies far down, among the s bands, which pull its lower mark down to −15.1 eV, and can pull its centre too, which comes out at −5.58 eV, so neither is given as a value.", "Part of Sn 5p lies far down, among the s bands, which pull its lower mark down to −15.1 eV, and can pull its centre too, which comes out at −5.38 eV, so neither is given as a value."]}, "run_times": {"this_property": ["Our DFT code, r²SCAN+rVV10 single point with density of states (18 atoms, 48 k-points, 320-point k-mesh for the density of states): 67 s on 16 vCPUs (Intel Xeon)."]}}